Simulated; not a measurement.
{"formula": "VB2", "space_group": "P6/mmm", "property": "surface energy and work function", "of": {"face": "(1 0 -1 0)", "termination": "half a plane of V, with B at 0.86 Å beneath it as cut"}, "method": {"name": "r²SCAN on a slab", "program": "dft", "known_error": "In our r²SCAN tests, work functions were 0.2 eV too low on average and up to 0.7 (37 faces of 16 crystals), and five elements' mean surface energies within 21% of measurement; compounds' are untested."}, "notes": ["The surface stress is rough: in our test on one face of a metal, it went from 0.8 to 1.9 N/m with the mesh and the thickness.", "The cut leaves half of one plane on each side, and a face that ends in a whole plane can have very different values.", "The slab is bare and stoichiometric. A learned potential (PET-OMat) chose its cut and starting positions, from which r²SCAN relaxed it. A reconstruction may have been missed, and no other thickness was tried."], "values": {"surface_energy_J_per_m2": 3.28, "work_function_eV": 3.62, "tensile_surface_stress_averaged_over_directions_N_per_m": 2.6, "outer_atoms_move_out_from_slab_middle_A": {"V": -0.27}}, "measured": ["Measured on VB2 (P6/mmm): work function 3.88 eV (probably effective work function, type uncertain, thermionic emission).", "Measured on VB2 (P6/mmm): work function 3.88 eV."], "structure": {"cell": {"a": 2.986, "c": 3.013}, "sites": [["V", "1a", 0, 0, 0], ["B", "2d", "1/3", "2/3", 0.5]], "relaxed_in": "r²SCAN", "starting_structure": "a measured one from the Crystallography Open Database", "slab": {"atoms": 36, "thickness_A": 15.5, "surface_cell": {"a": 2.99, "b": 6.03, "gamma": 90.0}}}, "ground_state": {"method": "r²SCAN", "program": "dft", "energy_above_hull_meV_per_atom": 0, "magnetic_order": "none"}, "notes_on_the_results": {"notes": ["The cut breaks 66.7 V–B (2.29 Å), 33.4 V–V (2.99 to 3.01 Å) and 11.1 B–B (1.72 Å) bonds per nm², for the two new faces together."]}, "run_times": {"this_property": ["The learned potential PET-OMat, screening and relaxations of candidate slabs, 3 runs (at most 112 atoms): from 22 s (1 face) to 84 s (12 faces) on 16 vCPUs, summing to 2.2 min.", "r²SCAN relaxation in a fixed cell, 3 runs (cell with vacuum): from 18 s (15 atoms, 169 k-points, 5 steps) to 50 s (36 atoms, 78 k-points, 4 steps) on 16 vCPUs, summing to 1.9 min.", "r²SCAN single point, 2 runs (cell with vacuum): 15 s (24 atoms, 361 k-points) and 20 s (36 atoms, 171 k-points) on 16 vCPUs (AMD EPYC).", "r²SCAN single point, 4 runs: from 3 s (3 atoms, 7,942 k-points) to 26 s (3 atoms, 12,274 k-points) on 4 vCPUs (AMD EPYC), summing to 58 s.", "Together these used 79 vCPU-minutes.", "These runs were for 3 cuts of its faces together."]}}